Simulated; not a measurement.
{"series": "A molecule breaks one of its bonds on a bare surface (the surface: bare Ta(110))", "what_changes": "the etchant", "about": "These values are gathered from the members' own records, and the series may have further members that aren't given here. A pair of members is compared in the methods that have both. The methods disagree on it if two put it in opposite orders, each by more than any stated margin, and it's otherwise too close to tell if one is within that margin. Signs are counted likewise. A percentage is null where the mean size is within the margin. Agreement between methods doesn't show that they're right.", "quantities": [{"quantity": "the barrier from the lowest earlier minimum on the surface to the saddle, in eV", "methods_and_checks": ["Plane-wave PAW DFT on slabs in the DFT code, with no zero-point terms. A learned potential proposed the structures, r²SCAN+rVV10 converged them, and any other method is a single point on those. This sort of step hasn't been checked against measurements. Where 17 saddles from the same search were set against experiments, mostly for small molecules on silicon and metals, r²SCAN+rVV10's energy from the gas was off by 0.38 eV on average (70% of their mean size), and too low in 16. In a related check of 14 measured bonds of H, O, Cl and I atoms to metals, r²SCAN+rVV10 overbound by a mean 12% (28% in the four with a halogen), where RPBE erred by 5%. RPBE has no dispersion term, so can put a state that dispersion binds, as it does a large adsorbed molecule, far too high. The methods' agreement is therefore also counted without it."], "members": [{"member": "CCl₄", "note": "A path with no barrier was found."}, {"member": "CF₄", "note": "Its own record lists a doubt.", "r²SCAN+rVV10": 0.89, "rev-vdW-DF2": 0.89, "RPBE": 1.23}, {"member": "CHF₃", "note": "No path was found."}, {"member": "CH₃Cl", "note": "A path with no barrier was found."}, {"member": "CH₃F", "r²SCAN+rVV10": 0.44, "rev-vdW-DF2": 0.45, "RPBE": 0.61}, {"member": "ClF₃", "note": "A path with no barrier was found."}, {"member": "Cl₂", "note": "A path with no barrier was found."}, {"member": "HBr", "note": "A path with no barrier was found."}, {"member": "HCl", "note": "A path with no barrier was found."}, {"member": "HF", "note": "A path with no barrier was found."}, {"member": "NF₃", "note": "A path with no barrier was found."}, {"member": "SF₆", "note": "Its own record lists a doubt. Its path leads to F (on 2 Ta) + 4 F (each on 3 Ta) + SF (on 4 Ta), in a form 0.85 eV above the lowest product found in r²SCAN+rVV10. The barrier to that one wasn't calculated.", "r²SCAN+rVV10": 0.09, "rev-vdW-DF2": 0.02, "RPBE": 0.27}, {"member": "XeF₂", "note": "A path with no barrier was found."}], "agreement": {"margin": 0.03, "all methods but RPBE": {"on_each_member's_sign": {"agree": 2, "disagree": 0, "too_close_to_tell": 1}, "on_each_pair's_order": {"agree": 3, "disagree": 0}}, "all methods": {"on_each_member's_sign": {"agree": 2, "disagree": 0, "too_close_to_tell": 1}, "on_each_pair's_order": {"agree": 3, "disagree": 0}}, "rev-vdW-DF2 against r²SCAN+rVV10": {"on_each_member's_sign": {"agree": 2, "disagree": 0, "too_close_to_tell": 1}, "on_each_pair's_order": {"agree": 3, "disagree": 0}, "mean_difference": -0.02, "mean_absolute_difference_as_percent_of_the_mean_size": 5.6, "mean_absolute_difference_in_changes_between_members_as_percent_of_their_mean_size": 10.0}, "RPBE against r²SCAN+rVV10": {"on_each_member's_sign": {"agree": 3, "disagree": 0}, "on_each_pair's_order": {"agree": 3, "disagree": 0}, "mean_difference": 0.23, "mean_absolute_difference_as_percent_of_the_mean_size": 48.6, "mean_absolute_difference_in_changes_between_members_as_percent_of_their_mean_size": 21.2}}}, {"quantity": "the largest rise on the whole way from the reactants to the products, any desorption included, in eV"}, {"quantity": "the saddle's energy from the gas, in eV", "methods_and_checks": ["Plane-wave PAW DFT on slabs in the DFT code, with no zero-point terms. A learned potential proposed the structures, r²SCAN+rVV10 converged them, and any other method is a single point on those. This sort of step hasn't been checked against measurements. Where 17 saddles from the same search were set against experiments, mostly for small molecules on silicon and metals, r²SCAN+rVV10's energy from the gas was off by 0.38 eV on average (70% of their mean size), and too low in 16. In a related check of 14 measured bonds of H, O, Cl and I atoms to metals, r²SCAN+rVV10 overbound by a mean 12% (28% in the four with a halogen), where RPBE erred by 5%. RPBE has no dispersion term, so can put a state that dispersion binds, as it does a large adsorbed molecule, far too high. The methods' agreement is therefore also counted without it."], "members": [{"member": "CCl₄", "note": "A path with no barrier was found."}, {"member": "CF₄", "note": "Its own record lists a doubt.", "r²SCAN+rVV10": 0.72, "rev-vdW-DF2": 0.78, "RPBE": 1.31}, {"member": "CHF₃", "note": "No path was found."}, {"member": "CH₃Cl", "note": "A path with no barrier was found."}, {"member": "CH₃F", "r²SCAN+rVV10": -0.03, "rev-vdW-DF2": 0.14, "RPBE": 0.7}, {"member": "ClF₃", "note": "A path with no barrier was found."}, {"member": "Cl₂", "note": "A path with no barrier was found."}, {"member": "HBr", "note": "A path with no barrier was found."}, {"member": "HCl", "note": "A path with no barrier was found."}, {"member": "HF", "note": "A path with no barrier was found."}, {"member": "NF₃", "note": "A path with no barrier was found."}, {"member": "SF₆", "note": "Its own record lists a doubt. Its path leads to F (on 2 Ta) + 4 F (each on 3 Ta) + SF (on 4 Ta), in a form 0.85 eV above the lowest product found in r²SCAN+rVV10. The barrier to that one wasn't calculated.", "r²SCAN+rVV10": -0.14, "rev-vdW-DF2": -0.16, "RPBE": 0.38}, {"member": "XeF₂", "note": "A path with no barrier was found."}], "agreement": {"margin": 0.03, "all methods but RPBE": {"on_each_member's_sign": {"agree": 2, "disagree": 0, "too_close_to_tell": 1}, "on_each_pair's_order": {"agree": 3, "disagree": 0}}, "all methods": {"on_each_member's_sign": {"agree": 1, "disagree": 1, "too_close_to_tell": 1}, "on_each_pair's_order": {"agree": 3, "disagree": 0}}, "rev-vdW-DF2 against r²SCAN+rVV10": {"on_each_member's_sign": {"agree": 2, "disagree": 0, "too_close_to_tell": 1}, "on_each_pair's_order": {"agree": 3, "disagree": 0}, "mean_difference": 0.07, "mean_absolute_difference_as_percent_of_the_mean_size": 28.1, "mean_absolute_difference_in_changes_between_members_as_percent_of_their_mean_size": 22.1}, "RPBE against r²SCAN+rVV10": {"on_each_member's_sign": {"agree": 1, "disagree": 1, "too_close_to_tell": 1}, "on_each_pair's_order": {"agree": 3, "disagree": 0}, "mean_difference": 0.613, "mean_absolute_difference_as_percent_of_the_mean_size": 206.7, "mean_absolute_difference_in_changes_between_members_as_percent_of_their_mean_size": 24.4}}}, {"quantity": "the reaction energy, in eV", "methods_and_checks": ["Plane-wave PAW DFT on slabs in the DFT code, with no zero-point terms. A learned potential proposed the structures, r²SCAN+rVV10 converged them, and any other method is a single point on those. This sort of step hasn't been checked against measurements. Where 17 saddles from the same search were set against experiments, mostly for small molecules on silicon and metals, r²SCAN+rVV10's energy from the gas was off by 0.38 eV on average (70% of their mean size), and too low in 16. In a related check of 14 measured bonds of H, O, Cl and I atoms to metals, r²SCAN+rVV10 overbound by a mean 12% (28% in the four with a halogen), where RPBE erred by 5%. RPBE has no dispersion term, so can put a state that dispersion binds, as it does a large adsorbed molecule, far too high. The methods' agreement is therefore also counted without it. A member's note names its product. In a plain one just one of the gas's bonds has parted, no halogen has taken the site of one of the surface's anions, and no two of those have bonded. A product that has reacted further can lie far lower, and so doesn't compare with plain ones."], "members": [{"member": "CCl₄", "note": "Its own record lists a doubt. The value isn't for a plain product, since three of the gas's bonds have parted. A separate search gave no usable product with just one of the gas's bonds parted. Its path ends as CCl (on 4 Ta) + 3 Cl (each on 3 Ta). It's to the lowest product found, which is at another bond or site than the path. The path's own is -11.71 eV in r²SCAN+rVV10. The lowest product found with the same fragments as the path's end is another form of CCl (on 4 Ta) + 3 Cl (each on 3 Ta). DFT also met a lower product, in which more of the gas's bonds have parted, for a reaction energy of -14.85 eV in r²SCAN+rVV10.", "r²SCAN+rVV10": -11.84, "rev-vdW-DF2": -10.55, "RPBE": -9.01}, {"member": "CF₄", "note": "Its own record lists a doubt. Its path ends as CF (on 3 Ta) + 3 F (each on 3 Ta). That has reacted further, for -7.67 eV in r²SCAN+rVV10, and the value is to the lowest product found that hasn't. The lowest product found with no other bond of the gas parted is CF₃ (on 3 Ta) + F (on 3 Ta). At another site the product's fragments didn't hold, but parted further as DFT relaxed them, for a reaction energy of -8.05 eV in r²SCAN+rVV10.", "r²SCAN+rVV10": -3.05, "rev-vdW-DF2": -2.55, "RPBE": -1.63}, {"member": "CHF₃", "note": "It ends as CHF₂ (on 3 Ta) + F (on 3 Ta). At another site the product's fragments didn't hold, but parted further as DFT relaxed them, for a reaction energy of -8.82 eV in r²SCAN+rVV10.", "r²SCAN+rVV10": -3.01, "rev-vdW-DF2": -2.44, "RPBE": -1.53}, {"member": "CH₃Cl", "note": "Its path ends as CH₃ (on 3 Ta) + Cl (on 3 Ta). It's to the lowest product found, which is at another bond or site than the path. The path's own is -4.18 eV in r²SCAN+rVV10. The lowest product found with no other bond of the gas parted is CH₃ (on 3 Ta) + Cl (on 4 Ta).", "r²SCAN+rVV10": -4.3, "rev-vdW-DF2": -3.68, "RPBE": -2.8}, {"member": "CH₃F", "note": "Its path ends as CH₃ (on 3 Ta) + F (on 3 Ta). It's to the lowest product found, which is at another bond or site than the path. The path's own is -3.90 eV in r²SCAN+rVV10. The lowest product found with no other bond of the gas parted is another form of CH₃ (on 3 Ta) + F (on 3 Ta).", "r²SCAN+rVV10": -3.98, "rev-vdW-DF2": -3.37, "RPBE": -2.59}, {"member": "ClF₃", "note": "Its own record lists a doubt. The value isn't for a plain product, since three of the gas's bonds have parted. A separate search gave no usable product with just one of the gas's bonds parted. Its path ends as Cl (on 3 Ta) + 3 F (each on 3 Ta). It's to the lowest product found, which is at another bond or site than the path. The path's own is -16.26 eV in r²SCAN+rVV10. The lowest product found with the same fragments as the path's end is another form of Cl (on 3 Ta) + 3 F (each on 3 Ta).", "r²SCAN+rVV10": -16.63, "rev-vdW-DF2": -14.95, "RPBE": -13.66}, {"member": "Cl₂", "note": "Its path ends as 2 Cl (each on 3 Ta). It's to the lowest product found, which is at another bond or site than the path. The path's own is -7.37 eV in r²SCAN+rVV10. The lowest product found is another form of 2 Cl (each on 3 Ta).", "r²SCAN+rVV10": -7.48, "rev-vdW-DF2": -6.66, "RPBE": -5.78}, {"member": "HBr", "note": "Its path ends as Br (on 3 Ta) + H (on 3 Ta). It's to the lowest product found, which is at another bond or site than the path. The path's own is -4.01 eV in r²SCAN+rVV10. The lowest product found is Br (on 4 Ta) + H (on 3 Ta).", "r²SCAN+rVV10": -4.16, "rev-vdW-DF2": -3.62, "RPBE": -3.04}, {"member": "HCl", "note": "Its path ends as Cl (on 3 Ta) + H (on 3 Ta).", "r²SCAN+rVV10": -3.92, "rev-vdW-DF2": -3.42, "RPBE": -2.84}, {"member": "HF", "note": "Its path ends as F (on 3 Ta) + H (on 3 Ta).", "r²SCAN+rVV10": -3.31, "rev-vdW-DF2": -2.82, "RPBE": -2.36}, {"member": "NF₃", "note": "Its own record lists a doubt. The value isn't for a plain product, since three of the gas's bonds have parted. A separate search gave no usable product with just one of the gas's bonds parted. Its path ends as 3 F (each on 3 Ta) + N (on 5 Ta). It's to the lowest product found, which is at another bond or site than the path. The path's own is -16.28 eV in r²SCAN+rVV10. The lowest product also has Ta50–Ta61 parted, which its energy includes. The lowest product found with the same fragments as the path's end is another form of 3 F (each on 3 Ta) + N (on 5 Ta).", "r²SCAN+rVV10": -16.77, "rev-vdW-DF2": -15.18, "RPBE": -13.75}, {"member": "SF₆", "note": "Its own record lists a doubt. The value isn't for a plain product, since five of the gas's bonds have parted. A separate search gave no usable product with just one of the gas's bonds parted. Its path ends as F (on 2 Ta) + 4 F (each on 3 Ta) + SF (on 4 Ta). It's to the lowest product found, which is at another bond or site than the path. The path's own is -16.53 eV in r²SCAN+rVV10. The lowest product found with the same fragments as the path's end is 5 F (each on 3 Ta) + SF (on 4 Ta).", "r²SCAN+rVV10": -17.38, "rev-vdW-DF2": -15.97, "RPBE": -14.5}, {"member": "XeF₂", "note": "Its path ends as F (on 3 Ta) + XeF (on 3 Ta).", "r²SCAN+rVV10": -4.73, "rev-vdW-DF2": -4.14, "RPBE": -3.38}], "agreement": {"margin": 0.03, "all methods but RPBE": {"on_each_member's_sign": {"agree": 13, "disagree": 0}, "on_each_pair's_order": {"agree": 77, "disagree": 1}}, "all methods": {"on_each_member's_sign": {"agree": 13, "disagree": 0}, "on_each_pair's_order": {"agree": 75, "disagree": 3}}, "rev-vdW-DF2 against r²SCAN+rVV10": {"on_each_member's_sign": {"agree": 13, "disagree": 0}, "on_each_pair's_order": {"agree": 77, "disagree": 1}, "mean_difference": 0.862, "mean_absolute_difference_as_percent_of_the_mean_size": 11.1, "mean_absolute_difference_in_changes_between_members_as_percent_of_their_mean_size": 7.9}, "RPBE against r²SCAN+rVV10": {"on_each_member's_sign": {"agree": 13, "disagree": 0}, "on_each_pair's_order": {"agree": 75, "disagree": 3}, "mean_difference": 1.82, "mean_absolute_difference_as_percent_of_the_mean_size": 23.6, "mean_absolute_difference_in_changes_between_members_as_percent_of_their_mean_size": 14.2}}}, {"quantity": "the adsorption energy, in eV", "methods_and_checks": ["Plane-wave PAW DFT on slabs in the DFT code, with no zero-point terms. A learned potential proposed the structures, r²SCAN+rVV10 converged them, and any other method is a single point on those. This sort of step hasn't been checked against measurements. Where 17 saddles from the same search were set against experiments, mostly for small molecules on silicon and metals, r²SCAN+rVV10's energy from the gas was off by 0.38 eV on average (70% of their mean size), and too low in 16. In a related check of 14 measured bonds of H, O, Cl and I atoms to metals, r²SCAN+rVV10 overbound by a mean 12% (28% in the four with a halogen), where RPBE erred by 5%. RPBE has no dispersion term, so can put a state that dispersion binds, as it does a large adsorbed molecule, far too high. The methods' agreement is therefore also counted without it."], "members": [{"member": "CF₄", "note": "Its own record lists a doubt.", "r²SCAN+rVV10": -0.17, "rev-vdW-DF2": -0.11, "RPBE": 0.08}, {"member": "CHF₃", "r²SCAN+rVV10": -0.21, "rev-vdW-DF2": -0.11, "RPBE": 0.21}, {"member": "CH₃Cl", "r²SCAN+rVV10": -0.89, "rev-vdW-DF2": -0.7, "RPBE": -0.07}, {"member": "CH₃F", "r²SCAN+rVV10": -0.46, "rev-vdW-DF2": -0.31, "RPBE": 0.08}, {"member": "HF", "r²SCAN+rVV10": -0.42, "rev-vdW-DF2": -0.3, "RPBE": -0.04}, {"member": "NF₃", "note": "Its own record lists a doubt.", "r²SCAN+rVV10": -0.35, "rev-vdW-DF2": -0.22, "RPBE": 0.29}, {"member": "SF₆", "note": "Its own record lists a doubt.", "r²SCAN+rVV10": -0.23, "rev-vdW-DF2": -0.18, "RPBE": 0.11}], "agreement": {"margin": 0.03, "all methods but RPBE": {"on_each_member's_sign": {"agree": 7, "disagree": 0}, "on_each_pair's_order": {"agree": 18, "disagree": 0, "too_close_to_tell": 3}}, "all methods": {"on_each_member's_sign": {"agree": 2, "disagree": 5}, "on_each_pair's_order": {"agree": 11, "disagree": 5, "too_close_to_tell": 5}}, "rev-vdW-DF2 against r²SCAN+rVV10": {"on_each_member's_sign": {"agree": 7, "disagree": 0}, "on_each_pair's_order": {"agree": 18, "disagree": 0, "too_close_to_tell": 3}, "mean_difference": 0.114, "mean_absolute_difference_as_percent_of_the_mean_size": 29.3, "mean_absolute_difference_in_changes_between_members_as_percent_of_their_mean_size": 22.1}, "RPBE against r²SCAN+rVV10": {"on_each_member's_sign": {"agree": 2, "disagree": 5}, "on_each_pair's_order": {"agree": 11, "disagree": 5, "too_close_to_tell": 5}, "mean_difference": 0.484, "mean_absolute_difference_as_percent_of_the_mean_size": 124.2, "mean_absolute_difference_in_changes_between_members_as_percent_of_their_mean_size": 86.7}}}]}